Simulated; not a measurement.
{"formula": "La2Pd3P", "space_group": "Fmmm", "property": "plasma frequency and Fermi velocity", "method": {"name": "r²SCAN", "program": "The DFT code and BoltzTraP2 26.3.1", "known_error": "In our tests on 28 metals, its plasma frequencies missed the measured ones by 13% in the median and were mostly too high, most of all in the magnets Fe and FeSn, at 1.7 and 2.6 times the measured."}, "notes": ["BoltzTraP2 interpolated the bands from 942 irreducible k-points. The sums over the Fermi surface are at 300 K, without spin–orbit coupling. The plasma frequency is Drude's, unscreened. All electrons are taken to have one mean free path λ, which isn't calculated. Correlations that make electrons heavier are left out."], "values": {"plasma_frequency_eV": 2.22, "rms_fermi_velocity_1e5_m_per_s": 3.66, "resistivity_times_mean_free_path_1e-16_ohm_m2": 40.1, "lowest_plasma_frequency_eV": 1.48, "highest_plasma_frequency_eV": 2.69, "resistivity_times_mean_free_path_along_best_axis_1e-16_ohm_m2": 29.3, "resistivity_times_mean_free_path_along_worst_axis_1e-16_ohm_m2": 81.5}, "structure": {"cell": {"a": 7.894, "b": 8.712, "c": 15.327}, "sites": [["La", "8f", 0.25, 0.25, 0.25], ["La", "8g", 0.2486, 0, 0], ["Pd", "8i", 0, 0, 0.1776], ["Pd", "16m", 0, 0.2365, 0.4126], ["P", "8i", 0, 0, 0.3338]], "relaxed_in": "r²SCAN", "starting_structure": "a calculated one from the Alexandria database"}, "ground_state": {"method": "r²SCAN", "program": "dft", "energy_above_hull_meV_per_atom": 83, "magnetic_order": "none"}, "notes_on_the_results": {"notes": ["The plasma frequency is 2.69 eV along c, 2.32 along b and 1.48 along a, with a root mean square of 2.22. On their own k-mesh, these sums have 0.31 states per eV and atom at the Fermi level.", "The resistivity times λ is 29.3 × 10⁻¹⁶ Ω m² along c, 35.3 along b and 81.5 along a, with a harmonic mean of 40.1."]}, "run_times": {"this_property": ["r²SCAN single point with band energies, 7 runs (12 atoms, 189 k-points): from 16 s (bands at 152 k-points) to 74 s (bands at 320 k-points) on 16 vCPUs, summing to 4.2 min.", "BoltzTraP2, band interpolation and Boltzmann transport, 4 runs (12 atoms, 4 bands): from 2 s (62 irreducible k-points) to 5 s (942 irreducible k-points) on 4 vCPUs (Intel Xeon), summing to 12 s.", "Together these used 67 vCPU-minutes."]}}